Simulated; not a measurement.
{"property": "XPS core-level shifts at a defect", "host": "anatase TiO₂", "formula": "TiO2", "space_group": "I4_1/amd", "defect": "Sc on a site of Ti", "symbol": "Sc_Ti(-1)", "charge": -1, "series": ["Core-level shifts of the host's atoms around a guest on a site of Ti in anatase TiO₂"], "method": "Every value is calculated by DFT, and not measured, in the plane-wave PAW program VASP 6.6.1. The cell has 162 sites, on a lattice from r²SCAN in our DFT code, with one mean-value k-point, a cutoff of 410 eV and the PAW files O, Sc_sv and Ti_sv. The start is the lowest state of this charge in an earlier search of many sites, shapes and spins, in r²SCAN and HSE06. Its relaxation is in the meta-GGA r²SCAN, as a closed shell. That state's bonds, charges and core levels are used to choose at most three atoms, within 5.5 Å of the defect. On that structure, r²SCAN, the screened hybrid HSE06 and the GGA PBEsol give each one's binding energy as the difference of two total energies (ΔSCF), without and with a whole core hole. Its electron leaves the cell, the valence electrons relax, and the atoms and the other core electrons are held. The hole has no spin, and there is no spin–orbit coupling. Such an energy holds a constant of the PAW file, so only its shift is given, from a reference in the same supercell. Our own code aligns each cell with the perfect one by its far atoms' core levels, and takes out the potential of a charged defect's images, as Kumagai and Oba's point charges (Phys. Rev. B 89, 195205) in the crystal's calculated static permittivity. Bader charges are from critic2, with the smooth valence density summed in the whole density's basins, so they can differ from all-electron ones. The warm-ups start from neutral atoms' density, which in a charged cell draws a harmless warning from VASP's mixer (BRMIX).", "definitions": "A positive shift is to a higher binding energy. It's that between two peaks of one sample, with one Fermi level, in the limit of few defects. A defect that moves the Fermi level also moves all the peaks together, which isn't counted. A charged defect's own potential is counted, with no screening by free carriers or by a nearby defect of the other sign. The initial-state part is from the Kohn–Sham core level in the ground state, and the screening part is the rest, which is negative where the electrons screen the hole better than at the reference. The final state is the one that an SCF with a closed shell reached, and there are no satellites, widths or intensities. Few atoms lie beside a dilute defect, so a shift doesn't show that its peak could be seen. A small v is a vacancy.", "lab_check": "This method missed its lab check, whose mark was a mean miss of 25%. On 36 shifts of a host's atom with one or two known bonds changed, r²SCAN's mean miss was 0.63 eV, or 56% of the measured shifts' mean size (59% in HSE06 and 52% in PBEsol). Of the 34 that were measured at 0.3 eV or more, it gave 33 the right sign and 1 almost no shift, but it gave the smaller shift of Si–H in silicon the wrong sign. All are lines of O, C, Si, Ge or As, so no metal's line was checked, and none was measured at a lone defect in a bulk crystal. They are of the same bond at a surface, at an interface or in a film, where its strain, screening and charge differ. Our shift was too large in 13 of the 14 where our defect was charged (mostly O–H), and too small in 15 of the 22 where it was neutral. On 6 shifts between two forms of a guest, mostly in heavily doped or implanted samples, r²SCAN's mean miss was 2.55 eV (89%), with every sign right. Most of that miss is from two shifts in SiO₂ between forms of opposite charge, which it made about 2.5 times too large.", "known_error": "In our tests in r²SCAN, a cell about twice as large moved 35 shifts at 16 charged defects by a mean 0.02 eV (1.5% of their mean size) and at most 0.08, and 12 shifts at 6 neutral ones by a mean 0.04 eV (6%) and at most 0.15, at a deep defect in silicon. A cutoff of 600 eV with harder PAW files for the light elements moved 20 shifts by a mean 0.01 eV (0.7%). Like atoms' core levels in the perfect cells differ by up to 0.04 eV, and mostly by under 0.01, so a shift of under 0.1 eV means little. Searching 47 defects again, with three times the random moves, found a state that was over 0.1 eV lower at 5 of their 154 stable charges (3%), all in oxides.", "notes": ["Sc's own line isn't given, as this defect is the reference for Sc's other forms in this crystal."], "lines": [{"line": "O 1s", "atom": "O6", "which": "the O whose bonds the defect changes most, or one of several such, which is on or near a site of its own, 2.1 Å from the nearest part of the defect", "neighbours_in_r²SCAN": "2 Ti at 1.90 to 1.91 Å and 1 Sc at 2.12 Å", "Bader_charge_in_r²SCAN_e": -1.18, "against": "the line of O in the perfect crystal", "shift_eV": {"r²SCAN": -0.26, "HSE06": -0.3, "PBEsol": -0.23}, "agreement_between_methods": "The three methods agree on the sign. They span 0.07 eV, or 27% of their mean size.", "parts_in_r²SCAN_eV": {"initial_state": -0.31, "screening": 0.05}, "alignment_and_images_included_in_r²SCAN_eV": -0.08, "reference_sites_in_r²SCAN": [{"neighbours": "3 Ti at 1.93 to 1.99 Å", "Bader_charge_e": -1.16}]}, {"line": "Ti 2p", "atom": "Ti10", "which": "of the Ti at and around the defect, the one with the largest initial-state shift, which is on or near a site of its own, 3.1 Å from the nearest part of the defect", "neighbours_in_r²SCAN": "6 O at 1.91 to 2.01 Å", "Bader_charge_in_r²SCAN_e": 2.32, "against": "the line of Ti in the perfect crystal", "shift_eV": {"r²SCAN": -0.14, "HSE06": -0.16, "PBEsol": -0.12}, "agreement_between_methods": "The three methods agree on the sign. They span 0.04 eV, or 29% of their mean size.", "parts_in_r²SCAN_eV": {"initial_state": -0.19, "screening": 0.05}, "alignment_and_images_included_in_r²SCAN_eV": -0.07, "reference_sites_in_r²SCAN": [{"neighbours": "6 O at 1.93 to 1.99 Å", "Bader_charge_e": 2.33}]}], "structure_in_r²SCAN": {"shape": "One Sc lies on a 6-fold site of Ti, with 6 O at 2.03 to 2.12 Å.", "largest_force_eV_per_Å": 0.02, "triplet_above_the_closed_shell_at_this_structure_and_k_point_eV": 2.88, "nearest_and_most_shifted_atoms": {"columns": "atom, x, y and z (Å from the defect's middle), Bader charge (e), and initial-state shift (eV; O 1s and Ti 2p) from its own site in the perfect crystal, or for one of the defect's own atoms from its reference", "rows": ["Sc1 0.000 0.000 0.000 +2.08 –", "O2 -1.970 -0.002 0.480 -1.18 -0.28", "O3 0.000 -1.970 -0.480 -1.18 -0.28", "O4 1.971 -0.001 0.480 -1.18 -0.28", "O5 0.001 1.972 -0.479 -1.18 -0.28", "O6 0.003 0.000 -2.118 -1.18 -0.31", "O7 0.002 -0.001 2.118 -1.19 -0.31", "Ti8 0.001 -1.879 -2.410 +2.32 -0.18", "Ti9 1.881 0.000 2.410 +2.32 -0.18", "Ti10 -1.883 -0.001 2.409 +2.32 -0.19", "Ti11 0.003 1.885 -2.409 +2.32 -0.19", "Ti12 -3.792 -0.002 0.030 +2.32 -0.17", "Ti13 0.004 -3.792 -0.027 +2.32 -0.16", "Ti14 3.792 -0.003 0.026 +2.32 -0.16", "Ti15 0.004 3.793 -0.028 +2.32 -0.16", "O16 -1.903 1.891 2.810 -1.17 -0.07"]}, "primitive_cell_Å": ["-3.7775 0.0000 0.0000", "0.0000 -3.7775 0.0000", "1.8888 1.8888 4.7904"], "supercell_matrix": [[2, -1, 2], [1, -2, -2], [4, 1, 1]], "nearest_image_Å": 12.8}, "run_times": ["r²SCAN relaxation in VASP, with core levels and a triplet's single point (162 atoms): 917 s on 16 vCPUs (AMD EPYC).", "r²SCAN relaxation of the perfect cell in VASP, with core levels and Bader charges (162 atoms): 393 s on 16 vCPUs (AMD EPYC).", "r²SCAN single point in VASP, and its Bader charges in critic2, 2 runs (162 atoms): 346 to 382 s each on 16 vCPUs (AMD EPYC).", "r²SCAN single points without a core hole and with each, in VASP, from a semilocal warm-up, 3 runs (162 atoms): 614 to 1,010 s each on 16 vCPUs (AMD EPYC, Intel Xeon).", "HSE06 single point without a core hole, in VASP, from a semilocal warm-up, 2 runs (162 atoms): 1,443 to 1,942 s each on 16 vCPUs (AMD EPYC, Intel Xeon).", "HSE06 single point with a core hole, in VASP, from a semilocal warm-up, 4 runs (162 atoms): 1,610 to 4,536 s each on 16 vCPUs (AMD EPYC, Intel Xeon).", "PBEsol single points without a core hole and with each, in VASP, from a semilocal warm-up, 3 runs (162 atoms): 368 to 1,267 s each on 16 vCPUs (AMD EPYC).", "PBEsol single point without a core hole, in VASP, from a semilocal warm-up (162 atoms): 159 s on 16 vCPUs (AMD EPYC)."]}